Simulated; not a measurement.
{"formula": "Y5Ru2Au", "space_group": "I4/mcm", "property": "Mössbauer parameters", "of": {"nucleus": "99Ru"}, "method": {"name": "r²SCAN", "program": "dft", "known_error": "In our tests its isomer shifts missed 11 measured ones by 0.06 mm/s on average, of a range of 1.9."}, "notes": ["The parameters are for atoms at rest. Velocities are for the γ ray of 89.4 keV. The coupling is eQVzz, for the excited level's tabulated quadrupole moment Q of +231 mb (Stone, IAEA, INDC(NDS)-0833, 2021).", "The isomer shift is against Ru metal, from the density at the nucleus by a straight line that is fitted to the measured shifts of 11 sites. Four of those are complex ions, which we calculated in salts of our own choice. We haven't compared this nucleus's calculated couplings with measured ones.", "Spin–orbit coupling is left out, which can move the gradients at and beside Au. In our tests it moved some heavy elements' by next to nothing, and Bi's in Bi₂Se₃ by over half."], "values": {"sites": {"Ru": {"isomer_shift_mm_per_s": 0.24, "quadrupole_coupling_mm_per_s": -0.48, "Vzz_1e21_V_per_m2": -6.15, "asymmetry": 0.23, "Vzz_axis": "at right angles to c (towards a neighbouring Ru)"}}}, "structure": {"cell": {"a": 7.582, "c": 13.499}, "sites": [["Y", "4c", 0, 0, 0], ["Y", "16l", 0.1657, 0.6657, 0.1364], ["Ru", "8h", 0.3636, 0.8636, 0], ["Au", "4a", 0, 0, 0.25]], "relaxed_in": "r²SCAN", "starting_structure": "a calculated one from the Alexandria database"}, "ground_state": {"method": "r²SCAN", "program": "dft", "energy_above_hull_meV_per_atom": 11, "magnetic_order": "none"}, "notes_on_the_results": {"notes": ["By Löwdin's projections, Ru's d orbitals hold 7.64 electrons, and dxy + dx²−y² − (dxz + dyz)/2 − dz² is +0.04, with z along the axis of Vzz. These counts move charge from anions to cations, so they compare only between sites with like neighbours, and to about 0.03 electron. A positive imbalance makes Vzz more positive, but uneven p orbitals, which aren't counted, often outweigh it."]}, "run_times": {"this_property": ["r²SCAN single point with electric field gradients (16 atoms, 600 k-points): 17 s on 16 vCPUs (AMD EPYC).", "r²SCAN single point with electric field gradients (16 atoms, 245 k-points): 41 s on 4 vCPUs (Intel Xeon).", "r²SCAN single point (16 atoms, 245 k-points): 62 s on 4 vCPUs (Intel Xeon).", "Together these used 11 vCPU-minutes."]}}